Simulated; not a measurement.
{"step": "Ru(Me-amd)2(CO)2* + O* → Ru(CH3NC(CH3)NCH2)(Me-amd)(CO)2* + OH*", "covered_by": "O*, 10 in the cell, or 5.9 a nm²", "abbreviations": {"Me-amd": "N,N'-dimethylacetamidinate, C4H9N2"}, "face": "Ru(10-15)", "about": "Part of a network of reactions for the thermal atomic layer deposition of Ru on itself. The slab was cut from the crystal at rev-vdW-DF2's lattice (a = 2.711, c = 4.276 Å), and is 7.2 Å thick, with its lowest 50% of atoms held. It has narrow (0001) terraces, between steps of both close-packed sorts. In rev-vdW-DF2's tests of this slab with Cl, CO and an adatom, a finer k-mesh than the energies' moved an energy of adsorption by up to 0.01 eV (0.6%), a wider cell (where the site was the same) by 0.01 eV (0.6%), and more held layers by 0.13 eV (7.0%), where the percentages are of those energies' mean size.", "method": "Plane-wave PAW DFT in our DFT code. rev-vdW-DF2 made the structures and vibrations, from starts that learned potentials proposed, and r²SCAN+rVV10, optB88-vdW and RPBE are single points on those structures. optB88-vdW is close kin to rev-vdW-DF2, so their agreement shows little. RPBE has no dispersion, so it binds large fragments too weakly, to the slab and to each other. A star marks what is adsorbed. Energies are electronic, with no zero-point energy unless they say so. PET-MAD ran with D3 dispersion. The slab is Ru100, with its lowest 50 atoms held, in a cell of 1.69 nm² by 25 Å, with a dipole correction. Its k-mesh is 2×2 shifted for structures and 2×2 shifted for energies, which are extrapolated from a Gaussian smearing of 0.2 eV. Each energy had a search for lower electronic states. rev-vdW-DF2's also tested for a magnet, and the other methods have spin only where it found one. In a bond or a structure the slab's atoms are marked (s) and the layer's (l), and z is from the slab's highest atom under the layer alone. Atoms count as bonded within 1.22 times the sum of their covalent radii plus 0.1 Å, and hollows of different stacking aren't told apart. Wavenumbers are with the slab held still, so by the reduced mass the stretch of a bond to one of its atoms is too low, by up to about half where that atom is much the lighter. The layer is held still too, so the stretch of a heavy atom's bond to one of its light atoms can be several times too low. The layer's copies are spectators, and whatever the equation names is added to them. Every structure has that same count, which stay whole on the slab but are arranged anew, and its energy is taken against the layer alone, as its own search arranged it, which needn't be the lowest way. What is added can squeeze the spectators into the rest of a small cell, which can cost more than on a wide face at this coverage. Only a metal atom that is added, bare or in a complex, may bond to spectators, and not if one of its ligands is their like. Any other bond to one counts as another species, and so as another step. Whether such a layer would form, or last at a process's temperature, isn't tested here. Each reactant and product is at its lowest found, in a cell of its own with the whole layer. But Ru(Me-amd)2(CO)2* was sought by landing the free molecule, so a lower form may lie behind a barrier. A path may pass through such a form, and the values still count from the given one.", "the_layer_alone_in_rev-vdW-DF2": {"copies_by_their_bonds": {"O to 3 Ru": 8, "O to 2 Ru": 2}}, "search": "The learned potential PET-MAD began 18 scans and 40 guesses with the bonds half made, tried tops in 112 further arrangements of the spectators, and refined the lowest. A further search put DFT's top on the clean face among the spectators. DFT tried only the lowest few paths, and a lower one may exist. Moves between sites, of the spectators too, are taken to be faster than the step.", "known_errors": ["Against 15 barriers of small molecules on Ru, Rh, Ir and NiAl, derived from measurements (three are those of functionals that match molecular beams, one of them RPBE), the mean absolute error was 0.41 eV (46% of the mean size) in rev-vdW-DF2, 0.50 (55%) in r²SCAN+rVV10, 0.35 (39%) in optB88-vdW and 0.16 (18%) in RPBE. On average rev-vdW-DF2 put the 7 from the gas 0.56 eV (77%) too low, the 5 splittings on the surface 0.29 eV (31%) too low and the 3 recombinations 0.28 eV (22%) too high. In rev-vdW-DF2, 29 differences between them of over 0.2 eV (0.87 on average) were 58% off, and 86% had the right sign. So rev-vdW-DF2 missed our pass mark (0.2 eV and 25%, with differences under 50% off and 85% right in sign). RPBE met it. Trends between faces are barely tested. No measured case had a halogen, a precursor or a large ligand, or was on Mo or a silicide.", "In all 26 whole reactions that were checked against tabulated enthalpies (of metal halides, carbonyls and RuO₄), all four methods put the way from the gaseous precursor to the film too far uphill, by a mean 1.6 to 1.9 eV a molecule (47% to 57% of the mean size). Their spread doesn't show this error, and how it's shared among the steps is unknown.", "That check is of clean faces. Among spectators only two values were checked, water's binding among O on Ru and CO's barrier to burning among O on Rh (with 0.44 of a layer, against the measured 0.5), and the mean absolute error was 0.18 eV (20% of the mean size) in rev-vdW-DF2, 0.33 (37%) in r²SCAN+rVV10, 0.18 (21%) in optB88-vdW and 0.27 (30%) in RPBE. These are too few for a pass.", "A lower arrangement may exist. A fragment that is no step's reactant has seldom had such a start.", "Of 161 random states and tops on covered faces, a search twice as long from another seed found one lower by over 0.1 eV for 29 (18%), by 1.12 eV at most, and only a higher one for 25. It found one for 1 of the 2 that had none.", "In 14 random cases with no spin in the narrower cells, VASP's r²SCAN+rVV10 gave the saddles' heights over their two ends within 0.008 eV of this program's on average (1.0% of their mean size), and 0.04 eV at worst."], "outcome": "The top is a saddle that was converged on DFT's forces, with a negative curvature along its mode. DFT relaxations from its two sides gave the structures before and after it. Those could stop at 0.05 eV/Å, so either may be a shelf and no true minimum.", "top_above_the_reactants_eV": {"covered": {"rev-vdW-DF2": 1.78, "r²SCAN+rVV10": 2.05, "optB88-vdW": 1.75, "RPBE": 1.5, "range": "0.55 eV, 31% of their mean size (0.30 eV without RPBE)"}, "clean": {"rev-vdW-DF2": 1.93, "r²SCAN+rVV10": 1.94, "optB88-vdW": 1.92, "RPBE": 1.99}}, "rise_of_the_top_from_the_clean_face_eV": {"rev-vdW-DF2": 2.41, "r²SCAN+rVV10": 2.72, "optB88-vdW": 2.21, "RPBE": 2.66, "range": "0.51 eV, 20% of their mean size (0.51 eV without RPBE)", "signs": "agree"}, "rates": {"about": "By transition-state theory, at kT/h over the highest in free energy of the top and the two sides, with no tunnelling, diffusion or count of equivalent paths. Where two fragments meet, a constant is per site, and is to be multiplied by both coverages. The adsorbate's atoms vibrate harmonically on a rigid slab, with imaginary modes and those under 50 cm⁻¹ raised to that, which understates the entropy of what is loosely bound. They leave out the layer's own vibrations and the entropy of its arrangements. The products apart have no energy here, so no rise to them is counted.", "°C": [200, 300, 400], "forward": {"rev-vdW-DF2_zero_point_change_to_the_top_eV": -0.19, "rev-vdW-DF2_prefactor_over_the_top_at_300_°C_per_s": "7.1e+12", "log10_rate_constant_per_s": {"rev-vdW-DF2": [-4.1, -1.1, 1.0], "r²SCAN+rVV10": [-7.1, -3.5, -1.0], "optB88-vdW": [-3.9, -0.9, 1.2], "RPBE": [-1.2, 1.3, 3.1], "range": [5.9, 4.8, 4.1], "range_without_RPBE": [3.2, 2.6, 2.2]}}}, "in_rev-vdW-DF2": {"apart": {"Ru(Me-amd)2(CO)2*": "Ru to 2 Ru; N to 1 Ru (×4); C to 1 Ru (×2)", "O*": "O to 3 Ru"}, "along_the_path": {"before": {"eV_against_the_top_on_the_structures_mesh": -1.62, "parting_C17–H20_Å": 1.1, "forming_H20–O36_Å": 2.56, "bonded": "Ru to 3 Ru; N to 1 Ru (×4); C to 1 Ru (×2); O to 2 Ru"}, "top": {"eV_against_the_top_on_the_structures_mesh": 0.0, "parting_C17–H20_Å": 1.46, "forming_H20–O36_Å": 1.2, "bonded": "Ru to 3 Ru; N to 1 Ru (×4); C to 1 Ru (×2); O to 2 Ru"}, "after": {"eV_against_the_top_on_the_structures_mesh": -1.62, "parting_C17–H20_Å": 2.74, "forming_H20–O36_Å": 0.98, "bonded": "Ru to 3 Ru; N to 1 Ru (×4); C to 1 Ru (×3); O to 2 Ru"}}, "at_the_top": {"bonds_to_the_slab_Å": {"Ru1–Ru(s)": [2.81, 3.05, 3.1], "N6–Ru(s)": [2.08], "C7–Ru(s)": [2.2], "N12–Ru(s)": [2.05], "N21–Ru(s)": [2.13], "N27–Ru(s)": [2.03], "C32–Ru(s)": [2.0], "O36–Ru(s)": [1.95, 2.09]}, "own_bonds_Å": {"Ru1–N6": 2.12, "C2–N6": 1.47, "N6–C7": 1.4, "C7–C8": 1.5, "Ru1–N12": 2.15, "C7–N12": 1.44, "N12–C13": 1.47, "Ru1–N21": 2.35, "C17–N21": 1.46, "N21–C22": 1.4, "C22–C23": 1.5, "C22–N27": 1.32, "N27–C28": 1.47, "Ru1–C32": 2.02, "C32–O33": 1.21, "Ru1–C34": 1.85, "C34–O35": 1.16, "H20–O36": 1.2}, "bader_charge_e": -1.08, "bader_charges_e": {"Ru1": 0.88, "C2": 0.3, "N6": -0.99, "C7": 0.58, "C8": 0.03, "N12": -0.98, "C13": 0.32, "C17": 0.07, "N21": -1.01, "C22": 0.92, "C23": 0.01, "N27": -1.12, "C28": 0.3, "C32": 0.65, "O33": -1.11, "C34": 0.93, "O35": -1.11, "O36": -0.91}, "work_function_eV": {"the_layer_alone": 5.87, "with_it": 4.62}, "wavenumbers_cm-1": "1542i 55 73 78 87 92 105 115 124 133 152 175 178 192 203 209 213 220 226 232 241 248 252 263 278 291 302 328 345 353 361 375 380 400 428 434 456 489 505 515 527 534 536 547 568 587 597 626 646 734 805 884 945 988 998 1006 1010 1031 1072 1086 1091 1094 1099 1101 1104 1119 1122 1209 1231 1270 1300 1347 1358 1361 1382 1394 1402 1404 1410 1412 1422 1424 1430 1436 1436 1439 1441 1453 1492 1620 1948 2909 2923 2927 2932 2935 2942 2990 2992 3005 3006 3011 3016 3020 3056 3057 3062 3070", "to_the_nearest_spectators_Å": ["H4–O(l) 2.15", "H9–O(l) 2.25", "H18–O(l) 2.54"], "structure_Å": "Ru1 0.00 0.00 1.31; C2 -0.66 2.93 2.36; H3 -0.81 2.48 3.35; H4 -1.62 2.98 1.83; H5 -0.26 3.94 2.47; N6 0.27 2.09 1.58; C7 1.63 2.02 1.93; C8 2.28 2.89 2.96; H9 1.95 3.93 2.86; H10 3.37 2.88 2.82; H11 2.06 2.53 3.98; N12 1.99 0.63 1.82; C13 2.83 0.07 2.89; H14 3.06 -0.98 2.66; H15 3.78 0.61 2.98; H16 2.29 0.13 3.85; C17 1.22 -2.96 1.46; H18 1.11 -4.01 1.78; H19 1.75 -2.38 2.23; H20 2.56 -3.14 0.92; N21 -0.08 -2.35 1.19; C22 -1.06 -2.79 2.09; C23 -0.67 -3.31 3.45; H24 -1.40 -3.00 4.20; H25 0.32 -2.96 3.75; H26 -0.65 -4.41 3.42; N27 -2.33 -2.80 1.73; C28 -3.39 -3.14 2.69; H29 -4.35 -3.16 2.15; H30 -3.22 -4.14 3.13; H31 -3.45 -2.38 3.48; C32 -2.01 0.16 1.18; O33 -2.93 0.37 1.93; C34 -0.37 -0.19 3.11; O35 -0.63 -0.27 4.24; O36 3.74 -3.11 1.11; Ru(s) 0.68 -0.38 -1.64; Ru(s) -1.86 -0.25 -0.78; Ru(s) 2.67 0.67 -0.12; Ru(s) 1.27 2.91 -0.05; Ru(s) -0.63 -2.65 -0.85; Ru(s) -3.12 -2.51 -0.12; Ru(s) 4.09 -1.75 -0.24; Ru(s) 5.10 -4.16 -0.08; O(l) -2.81 3.79 0.23; O(l) 1.54 4.72 0.80; O(l) 2.29 -5.63 0.24"}}, "notes": ["Ru(Me-amd)2(CO)2* is bound differently on the clean face (Ru to 2 Ru; N to 1 Ru (×3); C to 1 Ru (×3); N to 2 Ru; O to 1 Ru), so the two faces' values are of unlike states.", "Some of the clean face's values are from a cell of another width."], "doubts": ["Some of these results are doubtful; see the notes after them."], "notes_on_the_results": {"doubts": ["In rev-vdW-DF2 1 of 4 starts of Ru(Me-amd)2(CO)2* on the clean face didn't stay as they were. The lowest of those became Ru(Me-amd)(CO)2* + Me-amd*, 0.19 eV below the given state, which may be short-lived."]}, "run_times": ["a search for a fragment's layers with the learned potential PET-MAD (140 atoms): 4,876 s on 16 vCPUs (AMD EPYC).", "anneals by molecular dynamics, and relaxations with a learned potential, and not DFT (110 atoms): 48 s on one shared H100.", "relaxations with a learned potential, and not DFT (110 atoms): 1 s on one shared H100.", "rev-vdW-DF2 relaxation of a slab in our DFT code, 5 runs (110 atoms): 116 to 191 s each on 16 vCPUs (AMD EPYC, Intel Xeon).", "rev-vdW-DF2 single point on a slab in our DFT code, with a search for lower electronic states, 4 runs (110 to 146 atoms): 81 to 1,329 s each on 16 vCPUs (AMD EPYC, Intel Xeon).", "a search for a fragment's poses with the learned potential PET-MAD (135 atoms): 2,408 s on 16 vCPUs (AMD EPYC).", "a search for a step's saddles with the learned potential PET-MAD, 3 runs (136 to 146 atoms): 1,265 to 4,044 s each on 16 vCPUs (AMD EPYC, Intel Xeon).", "a search for a fragment's poses among spectators with the learned potential PET-MAD (145 atoms): 2,497 s on 16 vCPUs (AMD EPYC).", "rev-vdW-DF2 search for a saddle and its ends in our DFT code, with the learned potential PET-MAD choosing the steps, 3 runs (146 atoms): 1,856 to 2,819 s each on 16 vCPUs (Intel Xeon).", "r²SCAN+rVV10 single point on a slab in our DFT code, with a search for lower electronic states, 2 runs (110 to 146 atoms): 335 to 472 s each on 16 vCPUs (AMD EPYC, Intel Xeon).", "optB88-vdW single point on a slab in our DFT code, with a search for lower electronic states, 2 runs (110 to 146 atoms): 96 to 104 s each on 16 vCPUs (AMD EPYC).", "RPBE single point on a slab in our DFT code, with a search for lower electronic states, 2 runs (110 to 146 atoms): 61 to 80 s each on 16 vCPUs (AMD EPYC).", "rev-vdW-DF2 force constants of an adsorbate by finite differences in our DFT code, 6 runs (146 atoms): 1,685 to 3,209 s each on 16 vCPUs (AMD EPYC, Intel Xeon)."]}